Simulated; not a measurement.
{"formula": "Mg3MnPd4", "space_group": "P4/mmm", "property": "magnetic ground state among collinear orders", "method": {"name": "r²SCAN", "program": "dft", "known_error": "On metals of V to Ni other than oxides and halides in our tests, it told rightly whether a magnet has a net moment or is an antiferromagnet in 82 of 96, made strong magnets' net moments 14% too large on average, and gave moments to 13 of 22 that have no magnetic order. Its competing phases and elements may have used any of our builds. Put on one zero, their energies agreed within 0.13 meV per atom in nine of ten, but about one magnetic run in fifty ended in another state."}, "notes": ["The moments are spins alone, and a site's is that within a sphere whose radius is about 0.4 of its atom's shortest bond.", "Plain r²SCAN's moments in the antiferromagnetic metals that we tested were about right where the measured ones are large, but 1 to 2 μB too high where those are about 2 μB or less. Plain r²SCAN also gives moments, small or large, to many metals that have no magnetic order."], "caution": "Some of these results are doubtful; see the notes after them.", "structure": {"cell": {"a": 4.279, "c": 6.772}, "sites": [["Mg", "1a", 0, 0, 0], ["Mg", "1b", 0, 0, 0.5], ["Mg", "1c", 0.5, 0.5, 0], ["Mn", "1d", 0.5, 0.5, 0.5], ["Pd", "4i", 0, 0.5, 0.2535]], "relaxed_in": "r²SCAN", "starting_structure": "a calculated one from the Alexandria database"}, "values": {"magnetic_order": "antiferromagnetic", "kind_of_order_is_decided_in_this_method": true, "net_moment_μB_per_formula_unit": 0.0, "site_moments_μB": {"Mn": [4.21, -4.21], "Pd": [0.09, -0.09, 0.0]}, "list_of_orders": [{"order": "parallel spins", "energy_meV_per_magnetic_atom": 0}, {"order": "the ground state's order (spins opposed in half of the Mn–Mn pairs at 4.28 Å and all at 6.78 Å)", "energy_meV_per_magnetic_atom": 1.3}, {"order": "spins opposed in half of the Mn–Mn pairs at 4.28 Å and half at 6.78 Å", "energy_meV_per_magnetic_atom": 17.8}, {"order": "spins opposed in all of the Mn–Mn pairs at 4.28 Å and all at 6.78 Å", "energy_meV_per_magnetic_atom": 29}]}, "ground_state": {"method": "r²SCAN", "program": "dft", "energy_above_hull_meV_per_atom": 17}, "notes_on_the_results": {"notes": ["By their coarse meshes of k-points, the list's energies can be several meV off.", "Spins are opposed in half of the Mn–Mn pairs at 4.28 Å and in all at 6.05 Å. The spins form alternating (101) layers, 3.6 Å apart.", "This is the lowest state found from seven collinear starts. The list's distances and energies, per Mn, are from rougher runs with fewer k-points, on the structure relaxed from parallel spins. With the two compared states relaxed and with the full k-points, this state lies 8.4 meV per Mn below parallel spins. The list leaves out further states, from +38 up."]}}